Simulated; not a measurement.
{"material": "amorphous SiO₂/largely crystalline HfO₂ with an oxide layer of 75% Zr and 25% B", "family": "dipole layers between amorphous silica and largely crystalline hafnia", "design": {"dopant": "B", "codopant": "Zr", "share": 75}, "added_cations_1e14_per_cm2": {"B": 1.81, "Zr": 5.44}, "method": "Learned potentials made this structure. NEP89 quenched the two films, and PET-MAD relaxed them, and then, with every mass set to 25 u, melted the middle of the stack at 5000 K, held it at 3200 K for 4.5 ps, cooled it to 1400 K in 9 ps and then to 100 K, and relaxed it. r²SCAN at 500 eV (PAW, Γ point, dipole correction) then relaxed it for up to 12 steps, towards 0.12 eV/Å. Atoms tagged 0 stayed where the potentials put them, and those tagged 2 moved as one body. The undoped stacks' and crystalline oxides' values were calculated beforehand in the DFT code, with the same PAW files. A threshold shift is the vacuum step of a blank, which is the same stack with a layer of HfO₂, less this stack's.", "check_against_measurements": "This method missed its check: for six elements, differences between mean shifts were 0.32 V off, where 0.25 was allowed and predicting no change gives 0.44. That supports a large change's direction, and not its size. The other quantities are unchecked. No measured shift was compared for B. No measured shift was compared for Zr.", "limits": "There is no silicon channel, gate metal or fixed charge, and the layer was put at the interface by hand. The potentials have no explicit long-range electrostatics. PET-MAD's energies favour large dipoles more than r²SCAN's do, so it probably exaggerates differences between layers. The slab's free faces can set its gap. The melt's height is fixed by an assumed volume for each oxide, which the added thickness mostly repeats.", "note": "This is one small glass. Its step scatters from glass to glass by 0.6 to 1.2 V, depending on the layer, so only the mean of many is a prediction. A state's shares are as the DFT code divides it among the atoms, and another division would give other shares.", "zero_of_the_shifts": "The blank only adds HfO₂ to HfO₂, which should shift nothing, yet its vacuum step lies 0.26 ± 0.05 V from that of the stack with no layer, for an unknown cause. So the zero of these shifts is unsure by about that much, and those from the blank were mostly more negative than the measured ones. This layer's mean shift is negative from the blank and positive from the stack with no layer, so the calculation doesn't show which way it moves a threshold.", "threshold_shift_of_all_cells_V": {"mean": -0.106, "standard_error": 0.074, "cells": 128, "mean_from_the_stack_with_no_layer": 0.158}, "r2SCAN": {"vacuum_step_hafnia_less_silica_eV": -1.0, "slab_gap_eV": 3.714, "highest_filled_state_shares": {"Si": 0.0, "O": 0.95, "Hf": 0.05, "Zr": 0.0, "B": 0.0}, "lowest_empty_state_shares": {"Si": 0.0, "O": 0.36, "Hf": 0.17, "Zr": 0.45, "B": 0.01}, "threshold_shift_V": -0.526, "largest_force_left_eV_per_angstrom": 0.095, "dopants": {"B": {"effective_coordination_number": 2.97, "oxygen_bond_angstrom": 1.371, "share_of_its_oxygens_on_Si": 0.33, "share_of_its_oxygens_on_Hf": 0.0}, "Zr": {"effective_coordination_number": 4.87, "oxygen_bond_angstrom": 2.052, "share_of_its_oxygens_on_Si": 0.26, "share_of_its_oxygens_on_Hf": 0.57}}, "Si_O_Si_bridges": 44, "oxygens_on_one_Si": 8, "O_O_bonds": 0}, "structure_from_the_learned_potentials": {"cell_angstrom": [10.5, 10.5, 29.0], "elements": "Si Si O O Si O Si O Si Si O O O O O O Si O O Si O O Si O O O O O Si O O O O Si O O Si Si O O Si O Si Si O O Si Si O O O O O O Si O O O O O O O Si O O Si O Si Si O O Si O O O Hf Hf O Hf Hf O Hf Hf O O O O O O Hf O O O O O O O O O Hf Hf O O O Hf Hf O O O Hf O O O O Hf O Hf O O Hf Hf O Hf Hf Hf Hf O O O O O Hf O Hf O O O O O Hf O O O Hf O Zr O B O O O O Zr Zr O Zr O O O O B O O Zr O O Zr", "tags": "10101111000111100010000110110000000110011110001110101001110001100001000111221222111212212211122122212112111212222121112212112121112222112121112211111111111111111111111", "positions_angstrom": [[0.776, 3.566, 12.122], [3.743, 7.962, 6.214], [1.849, 1.713, 15.425], [6.683, 7.696, 8.11], [9.035, 5.59, 11.528], [1.192, 7.781, 9.545], [6.13, 8.41, 11.144], [2.666, 5.557, 9.189], [7.82, 4.75, 7.268], [2.595, 2.684, 7.544], [5.491, 1.182, 6.381], [2.932, 1.059, 12.465], [4.55, 5.077, 12.862], [4.983, 0.0, 13.724], [6.246, 9.465, 9.93], [7.615, 5.301, 8.786], [2.109, 6.927, 8.524], [10.08, 1.79, 8.38], [2.958, 6.54, 11.557], [6.416, 6.373, 8.994], [4.412, 10.348, 8.343], [3.906, 3.559, 7.863], [4.159, 0.345, 6.807], [7.272, 8.839, 12.186], [3.299, 7.361, 14.046], [9.396, 4.462, 7.104], [5.379, 2.4, 12.891], [4.882, 0.756, 10.962], [6.806, 7.455, 6.498], [1.114, 6.364, 7.392], [6.284, 1.548, 8.877], [2.072, 2.208, 8.98], [2.573, 7.153, 5.362], [4.028, 4.717, 8.984], [5.128, 5.672, 8.331], [0.226, 2.652, 10.889], [10.054, 7.799, 9.663], [6.64, 1.864, 7.312], [7.368, 5.939, 6.242], [2.286, 4.018, 11.797], [1.734, 0.036, 11.974], [8.772, 6.781, 12.6], [8.806, 8.382, 12.407], [9.496, 8.738, 6.57], [3.752, 9.564, 5.914], [1.523, 3.654, 6.871], [4.569, 1.059, 12.527], [0.692, 1.702, 9.653], [4.461, 4.345, 10.482], [0.493, 5.216, 5.175], [4.755, 8.384, 11.976], [6.892, 3.44, 7.035], [7.711, 4.658, 11.549], [9.544, 8.254, 8.131], [1.056, 6.641, 5.8], [9.523, 6.322, 10.13], [9.619, 8.718, 10.985], [1.146, 0.335, 10.46], [3.296, 7.754, 7.779], [2.926, 1.389, 6.653], [8.011, 1.134, 6.914], [9.225, 8.941, 13.882], [3.508, 5.016, 11.63], [10.473, 7.84, 5.617], [5.292, 7.533, 5.882], [9.605, 1.288, 6.886], [10.063, 10.273, 6.505], [5.446, 0.304, 9.527], [0.107, 3.94, 6.166], [7.954, 8.522, 6.028], [10.096, 2.412, 5.778], [3.315, 7.839, 12.465], [3.526, 7.89, 18.446], [1.104, 9.18, 20.188], [1.83, 4.099, 22.008], [8.55, 0.598, 23.39], [10.456, 5.864, 17.173], [4.548, 7.604, 21.815], [3.303, 0.6, 23.4], [5.964, 2.35, 22.29], [5.846, 5.068, 14.891], [0.295, 9.7, 18.367], [8.756, 1.937, 17.123], [9.801, 4.102, 21.804], [9.348, 1.218, 15.412], [9.8, 0.601, 21.808], [4.599, 2.353, 23.766], [6.504, 9.418, 20.194], [4.549, 0.604, 21.812], [0.717, 5.85, 22.29], [8.181, 2.827, 19.243], [9.001, 9.217, 19.434], [1.489, 6.326, 15.921], [9.798, 7.601, 21.805], [1.829, 7.602, 22.01], [6.296, 9.073, 15.16], [9.847, 2.353, 23.764], [7.407, 9.351, 23.814], [7.407, 5.846, 23.819], [5.966, 2.964, 18.316], [5.964, 9.35, 22.292], [4.059, 9.632, 15.765], [6.44, 4.917, 17.754], [2.156, 2.35, 23.825], [2.066, 7.414, 19.828], [7.538, 4.66, 15.994], [0.647, 2.859, 20.178], [2.158, 9.351, 23.825], [7.366, 0.648, 17.956], [3.302, 7.6, 23.402], [7.079, 0.6, 21.998], [4.549, 4.108, 21.814], [1.829, 0.6, 22.012], [8.684, 6.437, 16.058], [0.716, 2.35, 22.294], [5.884, 1.848, 20.063], [7.77, 7.516, 19.715], [4.208, 4.098, 18.516], [9.848, 9.346, 23.764], [8.553, 7.596, 23.391], [7.86, 0.39, 19.792], [7.406, 2.348, 23.813], [4.025, 0.815, 19.733], [4.914, 6.075, 18.555], [0.715, 9.349, 22.293], [9.712, 4.081, 19.602], [7.079, 4.1, 22.0], [2.764, 3.807, 14.822], [1.458, 9.632, 16.315], [4.524, 1.476, 17.791], [7.076, 7.598, 22.006], [3.302, 4.1, 23.401], [9.848, 5.847, 23.761], [8.552, 4.097, 23.389], [0.909, 5.769, 20.281], [6.898, 7.723, 17.923], [4.599, 5.851, 23.776], [9.109, 6.068, 19.001], [2.156, 5.851, 23.821], [2.386, 4.114, 19.736], [4.194, 6.415, 16.554], [3.404, 5.884, 19.98], [4.601, 9.353, 23.771], [5.962, 5.848, 22.297], [9.457, 9.2, 16.691], [3.851, 5.463, 14.802], [10.304, 4.822, 12.158], [1.835, 2.828, 14.591], [0.604, 0.19, 13.094], [0.997, 4.489, 18.219], [2.432, 0.116, 18.47], [2.265, 9.004, 12.116], [2.655, 7.826, 16.564], [6.495, 4.055, 13.03], [6.289, 6.906, 10.517], [7.794, 8.281, 16.238], [9.31, 4.012, 17.037], [6.935, 2.748, 16.565], [6.229, 6.205, 20.118], [3.117, 2.322, 20.22], [5.154, 9.725, 14.844], [0.883, 2.905, 13.606], [7.969, 3.818, 14.247], [10.436, 10.243, 14.879], [10.04, 0.992, 18.368], [0.964, 7.566, 18.066], [3.029, 0.649, 16.651]]}, "structure_after_r2SCAN": {"cell_angstrom": [10.5, 10.5, 29.0], "elements": "Si Si O O Si O Si O Si Si O O O O O O Si O O Si O O Si O O O O O Si O O O O Si O O Si Si O O Si O Si Si O O Si Si O O O O O O Si O O O O O O O Si O O Si O Si Si O O Si O O O Hf Hf O Hf Hf O Hf Hf O O O O O O Hf O O O O O O O O O Hf Hf O O O Hf Hf O O O Hf O O O O Hf O Hf O O Hf Hf O Hf Hf Hf Hf O O O O O Hf O Hf O O O O O Hf O O O Hf O Zr O B O O O O Zr Zr O Zr O O O O B O O Zr O O Zr", "tags": "10101111000111100010000110110000000110011110001110101001110001100001000111221222111212212211122122212112111212222121112212112121112222112121112211111111111111111111111", "positions_angstrom": [[0.678, 3.635, 12.021], [3.743, 7.962, 6.214], [1.584, 1.733, 15.25], [6.683, 7.696, 8.11], [8.938, 5.689, 11.498], [1.186, 7.782, 9.538], [6.119, 8.454, 11.114], [2.658, 5.549, 9.175], [7.82, 4.75, 7.268], [2.595, 2.684, 7.544], [5.491, 1.182, 6.381], [2.82, 1.202, 12.335], [4.357, 5.15, 12.846], [4.831, 0.148, 13.625], [6.262, 9.51, 9.909], [7.615, 5.301, 8.786], [2.109, 6.927, 8.524], [10.08, 1.79, 8.38], [2.921, 6.655, 11.463], [6.416, 6.373, 8.994], [4.412, 10.348, 8.343], [3.906, 3.559, 7.863], [4.159, 0.345, 6.807], [7.261, 8.883, 12.148], [3.247, 7.486, 13.965], [9.396, 4.462, 7.104], [5.258, 2.529, 12.802], [4.806, 0.798, 10.903], [6.806, 7.455, 6.498], [1.114, 6.364, 7.392], [6.284, 1.548, 8.877], [2.072, 2.208, 8.98], [2.573, 7.153, 5.362], [4.028, 4.717, 8.984], [5.128, 5.672, 8.331], [0.183, 2.642, 10.84], [10.05, 7.848, 9.659], [6.64, 1.864, 7.312], [7.368, 5.939, 6.242], [2.163, 4.128, 11.666], [1.675, 0.112, 11.865], [8.779, 6.875, 12.593], [8.805, 8.474, 12.375], [9.496, 8.738, 6.57], [3.752, 9.564, 5.914], [1.523, 3.654, 6.871], [4.458, 1.193, 12.428], [0.679, 1.707, 9.616], [4.431, 4.385, 10.497], [0.493, 5.216, 5.175], [4.738, 8.464, 11.928], [6.892, 3.44, 7.035], [7.58, 4.816, 11.485], [9.544, 8.254, 8.131], [1.056, 6.641, 5.8], [9.445, 6.408, 10.106], [9.628, 8.793, 10.96], [1.119, 0.31, 10.334], [3.296, 7.754, 7.779], [2.926, 1.389, 6.653], [8.011, 1.134, 6.914], [9.189, 9.072, 13.841], [3.399, 5.108, 11.555], [10.473, 7.84, 5.617], [5.292, 7.533, 5.882], [9.605, 1.288, 6.886], [10.063, 10.273, 6.505], [5.433, 0.323, 9.515], [0.107, 3.94, 6.166], [7.954, 8.522, 6.028], [10.096, 2.412, 5.778], [3.287, 7.938, 12.393], [3.464, 8.148, 18.214], [1.037, 9.433, 19.913], [1.715, 4.368, 21.719], [8.435, 0.867, 23.101], [10.455, 6.084, 16.912], [4.434, 7.873, 21.525], [3.188, 0.869, 23.11], [5.849, 2.619, 22.0], [5.742, 5.25, 14.772], [0.212, 9.953, 18.124], [8.638, 2.145, 16.871], [9.686, 4.372, 21.514], [9.18, 1.427, 15.148], [9.685, 0.87, 21.518], [4.484, 2.623, 23.477], [6.418, 9.68, 19.916], [4.434, 0.873, 21.522], [0.602, 6.119, 22.0], [8.085, 2.985, 19.037], [8.941, 9.486, 19.194], [1.556, 6.409, 15.692], [9.683, 7.871, 21.515], [1.714, 7.871, 21.72], [6.231, 9.201, 14.929], [9.732, 2.622, 23.474], [7.292, 9.62, 23.524], [7.292, 6.115, 23.529], [5.856, 3.199, 18.078], [5.849, 9.619, 22.002], [4.018, 9.735, 15.647], [6.384, 5.145, 17.59], [2.042, 2.62, 23.536], [1.984, 7.655, 19.565], [7.457, 4.916, 15.84], [0.539, 3.12, 19.897], [2.043, 9.62, 23.535], [7.276, 0.863, 17.702], [3.187, 7.87, 23.112], [6.964, 0.869, 21.709], [4.434, 4.377, 21.525], [1.714, 0.87, 21.722], [8.693, 6.63, 15.811], [0.602, 2.619, 22.004], [5.759, 2.114, 19.81], [7.718, 7.782, 19.432], [4.107, 4.341, 18.265], [9.734, 9.616, 23.475], [8.438, 7.866, 23.101], [7.779, 0.656, 19.541], [7.291, 2.617, 23.523], [3.924, 1.069, 19.48], [4.822, 6.302, 18.346], [0.601, 9.619, 22.003], [9.596, 4.306, 19.274], [6.964, 4.37, 21.71], [2.687, 3.785, 14.818], [1.429, 9.804, 16.092], [4.441, 1.716, 17.526], [6.961, 7.867, 21.717], [3.187, 4.369, 23.111], [9.733, 6.117, 23.472], [8.437, 4.367, 23.099], [0.824, 6.03, 19.991], [6.947, 7.983, 17.615], [4.484, 6.12, 23.486], [9.043, 6.318, 18.748], [2.041, 6.12, 23.531], [2.291, 4.359, 19.489], [4.165, 6.617, 16.377], [3.314, 6.128, 19.739], [4.486, 9.622, 23.481], [5.847, 6.117, 22.008], [9.425, 9.467, 16.475], [3.675, 5.548, 14.76], [10.183, 4.858, 12.054], [1.696, 2.9, 14.504], [0.477, 0.304, 12.89], [0.962, 4.714, 17.937], [2.356, 0.372, 18.212], [2.249, 9.112, 12.064], [2.632, 8.035, 16.328], [6.36, 4.201, 12.961], [6.256, 6.946, 10.499], [7.83, 8.495, 15.911], [9.222, 4.215, 16.918], [6.84, 2.994, 16.349], [6.158, 6.487, 19.855], [3.003, 2.562, 19.96], [5.076, 9.842, 14.703], [0.766, 3.058, 13.523], [7.886, 4.02, 14.116], [10.408, 10.528, 14.74], [9.974, 1.241, 18.088], [0.905, 7.781, 17.772], [2.986, 0.839, 16.421]]}, "run_times": ["melt and quench of 2 cells with the learned potential PET-MAD, 64 runs (167 atoms): 2,121 to 6,222 s each on 4 vCPUs (AMD EPYC, Intel Xeon).", "r²SCAN relaxation, 128 runs (167 atoms): 126 to 1,137 s each on 16 vCPUs (AMD EPYC, Intel Xeon).", "HSE06 single point, 4 runs (167 atoms): 639 to 1,405 s each on 16 vCPUs (AMD EPYC, Intel Xeon)."]}